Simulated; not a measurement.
{"formula": "La8In2Bi", "space_group": "C2/m", "property": "plasma frequency and Fermi velocity", "method": {"name": "r²SCAN", "program": "The DFT code and BoltzTraP2 26.3.1", "known_error": "In our tests on 28 metals, its plasma frequencies missed the measured ones by 13% in the median and were mostly too high, most of all in the magnets Fe and FeSn, at 1.7 and 2.6 times the measured."}, "notes": ["BoltzTraP2 interpolated the bands from 3630 irreducible k-points. The sums over the Fermi surface are at 300 K, without spin–orbit coupling. The plasma frequency is Drude's, unscreened. All electrons are taken to have one mean free path λ, which isn't calculated. Correlations that make electrons heavier are left out."], "values": {"plasma_frequency_eV": 2.08, "rms_fermi_velocity_1e5_m_per_s": 2.24, "resistivity_times_mean_free_path_1e-16_ohm_m2": 27.7, "lowest_plasma_frequency_eV": 1.89, "highest_plasma_frequency_eV": 2.28, "resistivity_times_mean_free_path_along_best_axis_1e-16_ohm_m2": 22.9, "resistivity_times_mean_free_path_along_worst_axis_1e-16_ohm_m2": 33.0}, "structure": {"cell": {"a": 18.308, "b": 5.055, "c": 8.492, "beta": 110.62}, "sites": [["La", "4i", 0.1003, 0, 0.4386], ["La", "4i", 0.1723, 0, 0.9233], ["La", "4i", 0.3446, 0, 0.761], ["La", "4i", 0.4456, 0, 0.2626], ["In", "4i", 0.2803, 0, 0.3304], ["Bi", "2a", 0, 0, 0]], "relaxed_in": "r²SCAN", "starting_structure": "a calculated one from the Alexandria database"}, "ground_state": {"method": "r²SCAN", "program": "dft", "energy_above_hull_meV_per_atom": 84, "magnetic_order": "none"}, "notes_on_the_results": {"notes": ["The plasma frequency is 2.28 eV along b, 2.07 at 11° from the normal to the ab plane and 1.89 at 11° from a, with a root mean square of 2.08. On their own k-mesh, these sums have 1.11 states per eV and atom at the Fermi level.", "The resistivity times λ is 22.9 × 10⁻¹⁶ Ω m² along b, 28.9 at 28° from the normal to the ab plane and 33.0 at 7° from [10−1], with a harmonic mean of 27.7."]}, "run_times": {"this_property": ["r²SCAN single point with band energies, 11 runs (11 atoms, 135 k-points): from 16 s (bands at 60 k-points) to 80 s (bands at 1,210 k-points) on 16 vCPUs, summing to 8.1 min.", "BoltzTraP2, band interpolation and Boltzmann transport, 4 runs (11 atoms, 11 bands): from 4 s (60 irreducible k-points) to 11 s (1,334 irreducible k-points) on 4 vCPUs (AMD EPYC), summing to 23 s.", "BoltzTraP2, band interpolation and Boltzmann transport (11 atoms, 11 bands, 3,630 irreducible k-points): 29 s on 32 vCPUs (AMD EPYC).", "Together these used 2.5 vCPU-hours."]}}